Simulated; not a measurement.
{"formula": "Be2GeSiN4", "space_group": "I-4", "property": "relaxed structure and formation energy", "method": {"name": "r²SCAN", "program": "dft", "known_error": "On compounds other than oxides and halides in our tests, it missed measured formation enthalpies by 0.06 eV per atom and volumes by 1.6% on average. Its competing phases and elements may have used one too. Put on one zero, their energies agreed within 0.13 meV per atom in nine of ten, but about one magnetic run in fifty ended in another state."}, "notes": ["A learned potential took the relaxation's first steps, and DFT finished it. No distortion of lower symmetry was looked for, except any that an order of spins or orbitals brings, so the crystal may be unstable against one.", "The hull is built from a list of measured and predicted phases of these elements, in the same method. Most of those were relaxed by a learned potential and then loosely by DFT, which in a few left the potential's cell as it was.", "A label such as Be1 counts that element's sites, in the structure's order.", "The formation energy is relative to hcp Be, diamond Ge, diamond Si and N₂ molecules.", "Our list of phases has no other structure of this formula, so none was compared.", "The gap in r²SCAN is typically 20 to 30% too narrow, by our tests."], "values": {"formation_energy_eV_per_atom": -1.075, "energy_above_hull_meV_per_atom": 7, "cohesive_energy_eV_per_atom": 5.49, "band_gap_eV": 4.05, "gap_is_direct": false, "least_direct_gap_eV": 4.16, "density_g_per_cm3": 4.15, "volume_Å3_per_atom": 8.75, "magnetic_order": "none", "dimensions_of_bonding": 3, "is_polar": false, "nearest_neighbours_Å": {"Si–N": 1.75, "Be–N": 1.76, "Ge–N": 1.85}, "neighbours": {"Be1": "4 N at 1.76 Å [BeN₄ tetrahedron, angles 105 to 112°]", "Be2": "4 N at 1.78 Å [BeN₄ tetrahedron]", "Ge": "4 N at 1.85 Å [GeN₄ tetrahedron]", "Si": "4 N at 1.75 Å [SiN₄ tetrahedron]", "N": "1 Si at 1.75 Å, 2 Be at 1.76 and 1.78 Å and 1 Ge at 1.85 Å"}, "shortest_distances_of_other_pairs_Å": {"Be–Ge": 2.91, "Be–Si": 2.91, "Be–Be": 2.92, "Ge–Si": 2.92}, "lowest_mixture_of_other_formulas": [{"formula": "BeGeN2", "space_group": "Pna2_1", "share_of_atoms": 0.5, "formation_energy_eV_per_atom": -0.764, "structure_is_from": "the Materials Project"}, {"formula": "BeSiN2", "space_group": "Pna2_1", "share_of_atoms": 0.5, "formation_energy_eV_per_atom": -1.399, "structure_is_from": "the Materials Project"}], "energy_above_that_mixture_meV_per_atom": 7}, "structure": {"cell": {"a": 4.115, "c": 8.267}, "sites": [["Be", "2a", 0, 0, 0], ["Be", "2c", 0, 0.5, 0.25], ["Ge", "2b", 0, 0, 0.5], ["Si", "2d", 0, 0.5, 0.75], ["N", "8g", 0.2377, 0.2441, 0.8704]], "relaxed_in": "r²SCAN", "before_relaxation": {"source": "a calculated one from the Open Quantum Materials Database", "space_group": "I-4", "cell": {"a": 4.112, "c": 8.227}, "sites": [["Be", "2a", 0, 0, 0], ["Be", "2c", 0, 0.5, 0.25], ["Ge", "2b", 0, 0, 0.5], ["Si", "2d", 0, 0.5, 0.75], ["N", "8g", 0.2375, 0.2411, 0.8703]]}}, "notes_on_the_results": {"notes": ["Through its 4 N, each Be shares corners with 4 Be (Be–N–Be 111°), 4 Ge and 4 Si. Through its 4 N, Ge shares corners with 8 Be and 4 Si. Through its 4 N, Si shares corners with 8 Be and 4 Ge.", "No moments survive from a start with parallel spins.", "The band gap is indirect, from Γ to the zone-boundary point k = (0, 0, 1). The least direct gap lies at Γ. Here k is in the reciprocal axes of the conventional cell."]}, "run_times": {"relaxation_and_ground_state": ["The learned potential PET-MAD, first guess at the structure, which DFT may not use (8 atoms): 10 s on 4 vCPUs (Intel Xeon).", "r²SCAN single point, 2 runs (8 atoms): 5 s (128 k-points, spin-polarised) and 8 s (600 k-points) on 4 vCPUs (Intel Xeon 6975P-C).", "r²SCAN relaxation (8 atoms, 128 k-points, 5 steps): 6 s on 4 vCPUs (Intel Xeon 6975P-C).", "r²SCAN single point with band energies, 2 runs (8 atoms, 128 k-points): 3 s (bands at 6 k-points) and 9 s (bands at 126 k-points) on 4 vCPUs.", "Together these used 2.7 vCPU-minutes."]}}